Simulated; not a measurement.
{"material": "Hf0.5Zr0.5O2 with Ga on 12.5% of the cation sites and Ta on 12.5% of the cation sites, stress-free", "series": ["Hf0.5Zr0.5O2 with 4 X on cation sites and 4 Ta on cation sites, in a cell of 32 formula units, stress-free: the element X changes", "Hf0.5Zr0.5O2 with n Ga on cation sites and n Ta on cation sites, in a cell of 32 formula units, stress-free: the number n changes", "Fluorite oxides with 4 Ga on cation sites and 4 Ta on cation sites, in a cell of 32 formula units, stress-free: the host changes"], "method": "Plane-wave PAW DFT in our DFT code, with static nuclei, in a neutral periodic cell of 32 formula units, Hf12Zr12Ga4Ta4O64. Structures were searched with the learned potential PET-MAD, which also proposed the steps, and relaxed on r²SCAN+rVV10's forces at the k-point (¼, ¼, ¼). Values in r²SCAN, PBEsol and LDA are each relaxed again in that functional, on its own lattice, and HSE06's are single points on the r²SCAN+rVV10 structures. Energies, gaps and charges are taken on four k-points that include Γ, after a search for lower electronic states, which also tries spin in the main method, and in the others if the gap is narrow. A gap is between the last filled and the first empty level there, a defect's included. The smooth cutoff is centred at 570 eV, or 510 eV in HSE06. The cell's edges are free and its angles held, but for the monoclinic phase's own. The polar phase's long axis is a, its polar and spacer layers alternate along b, and its polar axis is c. Space groups are those of the pure oxides. Each phase was tested for a plateau by relaxing its atoms further, towards 0.001 eV/Å, and then its cell if they moved, and any fall of over 0.5 meV per formula unit was kept. The cations are in one fixed quasi-random arrangement. Coordinations are Hoppe's effective ones, with their weighted bond lengths. The search for the tetragonal phase leans against forms in which Hf and Zr lose their eighth bond, and of two searches for a sevenfold phase, one that keeps it whole is preferred to one that half collapses. Two cells' levels are lined up by the mean electrostatic potential at their O atoms. There is no vibrational, surface or interface energy.", "known_errors": ["The checks against measurements give mean differences, for r²SCAN+rVV10 unless another method is named. Our marks were set beforehand. A value's is in brackets, and changes between compositions or stresses have to be within 50% of their size, with 80% going the right way.", "The polar phase's lattice constants, against measured ones of HfO2 with Ce, Y or Zr and of ZrO2: 0.6% off on 16 values (mark 1%). This met our marks.", "The HSE06 gap, against a film of Hf0.5Zr0.5O2: 6% too high on 1 value (mark 10%). This met our marks.", "The tetragonal phase's energy over the monoclinic's at 0 K, against the heats of that change in hot HfO2 and ZrO2: 28% too high on 2 values (mark 30%); the change is 98% off. This missed our marks.", "Whether the dopants with which one lab found a high remanent polarisation (Y, La, Sr, Ba, Nd, Sm and Er) favour polar over monoclinic HfO2, at 6.25%, more than those with a low one (Al, Ga, In, Mg, Co and Ni): 42 of 42 pairs go the right way. This met our marks. The order within either group wasn't tested.", "Which way HfO2's phases move with more Y, Sr, Ba, Mg or Ce, against experiment: 5 of 6 go the right way. This met our marks. The wrong one is Mg's.", "Other dopants weren't checked, nor the effects of vacancies or strain.", "VASP's r²SCAN+rVV10 differs by 6% on 23 energies (of 36 meV per formula unit on average).", "In undoped crystals, on 33 energies (of 47 meV per formula unit on average), the differences from the RPA are 6% for r²SCAN+rVV10, 33% for r²SCAN, 13% for PBEsol, 35% for LDA and 50% for HSE06.", "A doped cell's stress-free phases are searched twice, the second time harder. So a lower form may remain.", "Another quasi-random arrangement of the dopants changed 84 energies between phases by 24% on average, and 28 meV per formula unit at most."], "doubts": ["Some of these results are doubtful; see the notes after them."], "energy_over_the_polar_phase_meV_per_formula_unit": {"monoclinic (P2₁/c)": {"r²SCAN+rVV10": -40.9, "r²SCAN": -51.7, "PBEsol": -55.6, "LDA": -47.0, "HSE06": -65.1, "methods_agree_on_the_sign": "yes"}, "antipolar orthorhombic (Pbca)": {"r²SCAN+rVV10": 12.5, "r²SCAN": 25.1, "PBEsol": 12.6, "LDA": 6.8, "HSE06": 27.7, "methods_agree_on_the_sign": "yes"}, "tetragonal (P4₂/nmc)": {"r²SCAN+rVV10": -8.9, "r²SCAN": -14.0, "PBEsol": -6.8, "LDA": -12.0, "HSE06": -9.6, "methods_agree_on_the_sign": "yes"}, "non-polar orthorhombic (Pbcn)": {"r²SCAN+rVV10": 17.4, "r²SCAN": -12.9, "PBEsol": 21.2, "HSE06": -36.0, "methods_agree_on_the_sign": "no among these, but there is no value in LDA"}}, "lowest_of_these": {"r²SCAN+rVV10": "monoclinic", "r²SCAN": "monoclinic", "PBEsol": "monoclinic", "LDA": "monoclinic", "HSE06": "monoclinic"}, "r²SCAN+rVV10_over_the_polar_phase_in_two_other_quasi_random_arrangements_searched_once_meV_per_formula_unit": [{"monoclinic": -35.1, "antipolar": 8.2, "tetragonal": -10.7, "Pbcn": 8.3}, "no polar phase was found"], "changes": {"from": "Hf0.5Zr0.5O2, stress-free", "the monoclinic (P2₁/c) phase's energy over the polar phase's, in meV per formula unit": {"r²SCAN+rVV10": -2.0, "r²SCAN": 4.0, "PBEsol": 0.8, "LDA": -2.8, "HSE06": 0.5, "methods_agree_on_the_sign": "no"}, "the antipolar orthorhombic (Pbca) phase's energy over the polar phase's, in meV per formula unit": {"r²SCAN+rVV10": 29.3, "r²SCAN": 38.1, "PBEsol": 26.6, "LDA": 22.7, "HSE06": 38.2, "methods_agree_on_the_sign": "yes"}, "the tetragonal (P4₂/nmc) phase's energy over the polar phase's, in meV per formula unit": {"r²SCAN+rVV10": -62.8, "r²SCAN": -70.4, "PBEsol": -57.3, "LDA": -51.2, "HSE06": -63.8, "methods_agree_on_the_sign": "yes"}, "the non-polar orthorhombic (Pbcn) phase's energy over the polar phase's, in meV per formula unit": {"r²SCAN+rVV10": -70.9, "r²SCAN": -59.4, "PBEsol": -64.3, "HSE06": -55.5, "methods_agree_on_the_sign": "yes among these, but there is no value in LDA"}, "the polar phase's gap, in eV": {"r²SCAN+rVV10": -0.55, "r²SCAN": -0.35, "PBEsol": -0.5, "LDA": -0.55, "HSE06": -0.54, "methods_agree_on_the_sign": "yes"}, "the polar phase's last filled and first empty levels, in eV": {"HSE06": [0.2, -0.34]}}, "phases": {"polar orthorhombic (Pca2₁)": {"search": "PET-MAD relaxed 51 starts, of which 49 kept this phase, and r²SCAN+rVV10 refined 4.", "r²SCAN+rVV10": {"a_b_c_A": [5.268, 4.978, 5.025], "volume_per_cation_site_A3": 32.95, "by_element": {"Ga": {"coordination": 5.4, "bond_A": 2.005, "bader_charge_e": 2.02}, "Hf": {"coordination": 6.5, "bond_A": 2.117, "bader_charge_e": 2.73}, "Zr": {"coordination": 6.4, "bond_A": 2.128, "bader_charge_e": 2.69}, "Ta": {"coordination": 6.3, "bond_A": 2.031, "bader_charge_e": 3.04}, "O": {"coordination": 3.2, "bond_A": 2.095, "bader_charge_e": -1.33}}, "mean_anion_shifts_from_fluorite_A": {"tetragonal_along_a": 0.396, "polar_along_c": 0.233, "antipolar_along_c": 0.266}, "rms_shift_from_the_pure_phase_A": 0.14}, "r²SCAN": {"a_b_c_A": [5.339, 4.995, 5.049]}, "PBEsol": {"a_b_c_A": [5.259, 4.978, 5.021]}, "LDA": {"a_b_c_A": [5.2, 4.94, 4.978]}, "gap_eV": {"r²SCAN+rVV10": 4.03, "r²SCAN": 4.23, "PBEsol": 3.53, "LDA": 3.5, "HSE06": 5.18}}, "monoclinic (P2₁/c)": {"search": "PET-MAD relaxed 51 starts, of which 51 kept this phase, and r²SCAN+rVV10 refined 2.", "r²SCAN+rVV10": {"a_b_c_A": [5.296, 5.069, 5.106], "angles_deg": [90.0, 90.0, 98.5], "volume_per_cation_site_A3": 33.89, "by_element": {"Ga": {"coordination": 5.3, "bond_A": 1.989, "bader_charge_e": 2.02}, "Hf": {"coordination": 6.6, "bond_A": 2.12, "bader_charge_e": 2.72}, "Zr": {"coordination": 6.5, "bond_A": 2.125, "bader_charge_e": 2.68}, "Ta": {"coordination": 6.4, "bond_A": 2.031, "bader_charge_e": 3.03}, "O": {"coordination": 3.3, "bond_A": 2.097, "bader_charge_e": -1.33}}}, "r²SCAN": {"a_b_c_A": [5.322, 5.087, 5.107], "angles_deg": [90.0, 90.0, 98.6]}, "PBEsol": {"a_b_c_A": [5.285, 5.067, 5.111], "angles_deg": [90.0, 90.0, 98.8]}, "LDA": {"a_b_c_A": [5.228, 5.023, 5.079], "angles_deg": [90.0, 90.0, 98.8]}, "gap_eV": {"r²SCAN+rVV10": 3.82, "r²SCAN": 3.88, "PBEsol": 3.26, "LDA": 3.22, "HSE06": 4.92}, "last_filled_and_first_empty_levels'_shifts_from_the_polar_phase_eV": {"HSE06": [0.0, -0.27]}}, "antipolar orthorhombic (Pbca)": {"search": "PET-MAD relaxed 51 starts, of which 51 kept this phase, and r²SCAN+rVV10 refined 2.", "r²SCAN+rVV10": {"a_b_c_A": [5.185, 4.96, 5.027], "volume_per_cation_site_A3": 32.32, "by_element": {"Ga": {"coordination": 5.7, "bond_A": 2.041, "bader_charge_e": 2.02}, "Hf": {"coordination": 6.8, "bond_A": 2.13, "bader_charge_e": 2.73}, "Zr": {"coordination": 6.8, "bond_A": 2.139, "bader_charge_e": 2.69}, "Ta": {"coordination": 6.7, "bond_A": 2.045, "bader_charge_e": 3.04}, "O": {"coordination": 3.4, "bond_A": 2.109, "bader_charge_e": -1.33}}}, "r²SCAN": {"a_b_c_A": [5.196, 4.975, 5.043]}, "PBEsol": {"a_b_c_A": [5.185, 4.957, 5.021]}, "LDA": {"a_b_c_A": [5.144, 4.918, 4.977]}, "gap_eV": {"r²SCAN+rVV10": 4.02, "r²SCAN": 4.01, "PBEsol": 3.51, "LDA": 3.51, "HSE06": 5.14}, "last_filled_and_first_empty_levels'_shifts_from_the_polar_phase_eV": {"HSE06": [-0.1, -0.14]}}, "tetragonal (P4₂/nmc)": {"search": "PET-MAD relaxed 67 starts, of which 65 kept this phase, and r²SCAN+rVV10 refined 9.", "r²SCAN+rVV10": {"a_b_c_A": [5.227, 5.022, 5.025], "volume_per_cation_site_A3": 32.97, "by_element": {"Ga": {"coordination": 4.5, "bond_A": 1.916, "bader_charge_e": 2.01}, "Hf": {"coordination": 6.4, "bond_A": 2.119, "bader_charge_e": 2.73}, "Zr": {"coordination": 6.2, "bond_A": 2.127, "bader_charge_e": 2.69}, "Ta": {"coordination": 5.9, "bond_A": 2.008, "bader_charge_e": 3.03}, "O": {"coordination": 3.0, "bond_A": 2.079, "bader_charge_e": -1.33}}, "rms_shift_from_the_pure_phase_A": 0.27, "share_of_Hf_and_Zr_with_eight_bonds_of_those_that_vacancies_allow": 0.71}, "r²SCAN": {"a_b_c_A": [5.305, 5.037, 5.03]}, "PBEsol": {"a_b_c_A": [5.214, 5.019, 5.024]}, "LDA": {"a_b_c_A": [5.149, 4.981, 4.985]}, "gap_eV": {"r²SCAN+rVV10": 4.15, "r²SCAN": 4.32, "PBEsol": 3.66, "LDA": 3.6, "HSE06": 5.3}, "last_filled_and_first_empty_levels'_shifts_from_the_polar_phase_eV": {"HSE06": [-0.14, -0.02]}}, "non-polar orthorhombic (Pbcn)": {"search": "PET-MAD relaxed 51 starts, of which 51 kept this phase, and r²SCAN+rVV10 refined 2.", "r²SCAN+rVV10": {"a_b_c_A": [5.647, 4.884, 5.135], "volume_per_cation_site_A3": 35.41, "by_element": {"Ga": {"coordination": 5.6, "bond_A": 2.003, "bader_charge_e": 2.04}, "Hf": {"coordination": 5.7, "bond_A": 2.074, "bader_charge_e": 2.73}, "Zr": {"coordination": 5.7, "bond_A": 2.088, "bader_charge_e": 2.7}, "Ta": {"coordination": 5.7, "bond_A": 1.982, "bader_charge_e": 3.04}, "O": {"coordination": 2.8, "bond_A": 2.056, "bader_charge_e": -1.34}}}, "r²SCAN": {"a_b_c_A": [5.692, 4.879, 5.158]}, "PBEsol": {"a_b_c_A": [5.658, 4.88, 5.134]}, "gap_eV": {"r²SCAN+rVV10": 4.19, "r²SCAN": 4.17, "PBEsol": 3.65, "HSE06": 5.32}, "last_filled_and_first_empty_levels'_shifts_from_the_polar_phase_eV": {"HSE06": [-0.25, -0.11]}}}, "r²SCAN+rVV10_structure_of_the_polar_phase": {"cell_A": [[10.536, 0.0, 0.0], [0.0, 9.957, 0.0], [0.0, 0.0, 10.051]], "fractional_positions": {"Ga": "0.0264 0.9971 0.0101; 0.4817 0.2610 0.2671; 0.5303 0.4946 0.5063; 0.7777 0.7598 0.0075", "Hf": "0.0156 0.0102 0.4974; 0.9838 0.2339 0.7523; 0.0090 0.5068 0.5024; 0.9833 0.7450 0.2480; 0.2678 0.2471 0.5009; 0.2617 0.7408 0.4986; 0.4852 0.2408 0.7480; 0.5158 0.5055 0.9988; 0.4835 0.7387 0.2486; 0.7287 0.0026 0.7540; 0.7657 0.2384 0.9942; 0.7639 0.2409 0.4942", "Zr": "0.9896 0.2368 0.2461; 0.0102 0.5078 0.0019; 0.9786 0.7510 0.7567; 0.2432 0.0108 0.2507; 0.2317 0.0071 0.7520; 0.2691 0.2418 0.0034; 0.2285 0.5035 0.7486; 0.2665 0.7417 0.9917; 0.5132 0.0044 0.0078; 0.5134 0.0149 0.4886; 0.7384 0.0083 0.2418; 0.7611 0.7447 0.4961", "Ta": "0.2299 0.5100 0.2506; 0.4826 0.7354 0.7397; 0.7308 0.5070 0.2456; 0.7331 0.5114 0.7502", "O": "0.1478 0.1472 0.1325; 0.1161 0.1469 0.3787; 0.1364 0.1452 0.6273; 0.1037 0.1336 0.8817; 0.0698 0.4118 0.1818; 0.1830 0.4139 0.4209; 0.0650 0.4028 0.6736; 0.1812 0.4068 0.9282; 0.1428 0.6418 0.1292; 0.1035 0.6404 0.3749; 0.1354 0.6404 0.6232; 0.1053 0.6398 0.8761; 0.0726 0.9087 0.1779; 0.1821 0.9085 0.4261; 0.0673 0.9078 0.6713; 0.1788 0.9037 0.9242; 0.4032 0.1304 0.1345; 0.3645 0.1157 0.3790; 0.3860 0.1032 0.6271; 0.3600 0.1050 0.8798; 0.3176 0.3609 0.1823; 0.4342 0.3532 0.4322; 0.3187 0.3406 0.6784; 0.4338 0.3436 0.9233; 0.3883 0.6077 0.1175; 0.3420 0.6207 0.3557; 0.4022 0.6092 0.6064; 0.3591 0.6073 0.8626; 0.3297 0.8555 0.1565; 0.4269 0.8459 0.4188; 0.3167 0.8306 0.6802; 0.4351 0.8369 0.9089; 0.6524 0.1292 0.1109; 0.6127 0.1541 0.3631; 0.6349 0.1388 0.6211; 0.6053 0.1366 0.8720; 0.5733 0.4041 0.1779; 0.6873 0.4116 0.4188; 0.5745 0.4074 0.6750; 0.6843 0.4086 0.9163; 0.6467 0.6378 0.1178; 0.6044 0.6330 0.3726; 0.6424 0.6398 0.6275; 0.5938 0.6290 0.8570; 0.5704 0.9036 0.1803; 0.6799 0.9123 0.4253; 0.5626 0.8925 0.6703; 0.6803 0.8964 0.9260; 0.9006 0.1083 0.1090; 0.8659 0.1069 0.3681; 0.8859 0.1113 0.6171; 0.8479 0.1192 0.8588; 0.8163 0.3486 0.1788; 0.9323 0.3395 0.4281; 0.8127 0.3527 0.6776; 0.9318 0.3455 0.9251; 0.8863 0.6006 0.1315; 0.8537 0.6027 0.3724; 0.8820 0.6031 0.6314; 0.8416 0.6199 0.8777; 0.8184 0.8375 0.1771; 0.9308 0.8409 0.4252; 0.8169 0.8453 0.6709; 0.9323 0.8532 0.9307"}}, "notes_on_the_results": {"doubts": ["Of the Hf and Zr that could have eight bonds in the tetragonal cell, fewer keep them in r²SCAN (46%) than in r²SCAN+rVV10 (71%). So that cell has distorted there, and part of the difference between the functionals is one of structure.", "In LDA, the Pbcn phase relaxed to a structure nearer to the polar phase. It ended 0.12 Å rms from the pure polar phase, with 0 atoms over 0.7 Å from its sites, and 13% of the way to the Pbcn phase."]}, "run_times": ["one phase's search with PET-MAD, and its r²SCAN+rVV10 relaxations in our DFT code, 20 runs (96 atoms): 111 to 1,598 s each on 8 vCPUs (AMD EPYC, Intel Xeon).", "tighter r²SCAN+rVV10 relaxations of the phases in our DFT code, 13 runs (96 atoms): 64 to 314 s each on 8 vCPUs (AMD EPYC, Intel Xeon).", "r²SCAN+rVV10 single points in our DFT code, with a search for lower electronic states and Bader charges (96 atoms): 3,958 s on 8 vCPUs (AMD EPYC).", "the phases, bands and saddle relaxed again in r²SCAN, in our DFT code, with steps from PET-MAD (96 atoms): 4,217 s on 8 vCPUs (AMD EPYC).", "tighter r²SCAN relaxations of the phases in our DFT code (96 atoms): 234 s on 8 vCPUs (AMD EPYC).", "r²SCAN single points in our DFT code, with a search for lower electronic states (96 atoms): 567 s on 8 vCPUs (AMD EPYC).", "the phases, bands and saddle relaxed again in PBEsol, in our DFT code, with steps from PET-MAD (96 atoms): 3,822 s on 8 vCPUs (AMD EPYC).", "tighter PBEsol relaxations of the phases in our DFT code (96 atoms): 186 s on 8 vCPUs (AMD EPYC).", "PBEsol single points in our DFT code, with a search for lower electronic states (96 atoms): 141 s on 8 vCPUs (AMD EPYC).", "the phases, bands and saddle relaxed again in LDA, in our DFT code, with steps from PET-MAD (96 atoms): 4,859 s on 8 vCPUs (AMD EPYC).", "tighter LDA relaxations of the phases in our DFT code (96 atoms): 134 s on 8 vCPUs (AMD EPYC).", "LDA single points in our DFT code, with a search for lower electronic states (96 atoms): 142 s on 8 vCPUs (AMD EPYC).", "HSE06 single points in our DFT code, with a search for lower electronic states, 4 runs (96 atoms): 15 to 131 s each on one H100.", "r²SCAN+rVV10 single points in our DFT code, with a search for lower electronic states, 2 runs (96 atoms): 101 to 338 s each on 16 vCPUs (AMD EPYC, Intel Xeon)."]}